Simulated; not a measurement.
{"formula": "Eu3Zn2Sb3O14", "space_group": "R-3m", "property": "relaxed structure and formation energy", "method": {"name": "r²SCAN", "program": "dft", "known_error": "On oxides and halides in our tests, it missed measured formation enthalpies by 0.07 eV per atom and volumes by 1% on average. Its competing phases and elements may have used any of our builds. Put on one zero, their energies agreed within 0.13 meV per atom in nine of ten, but about one magnetic run in fifty ended in another state."}, "notes": ["A learned potential took the relaxation's first steps, and DFT finished it. No distortion of lower symmetry was looked for, except any that an order of spins or orbitals brings, so the crystal may be unstable against one.", "The values with spin–orbit coupling rest on a further run, with no atom moved and the spins started along c. All the others leave it out.", "The hull is built from a list of measured and predicted phases of these elements, in the same method. Most of those were relaxed by a learned potential and then loosely by DFT, which in a few left the potential's cell as it was.", "A label such as Zn1 counts that element's sites, in the structure's order.", "Our list of phases has no other structure of this formula, so none was compared.", "r²SCAN puts Eu's filled 4f levels too high, which narrows the gap of a compound of divalent Eu or closes it, and its volume can be 5% too small. It also binds trivalent Eu too weakly, by about 0.6 eV for each Eu atom beyond its usual error, in our test against measurement.", "Beside the open 4f shell of trivalent Ce, Eu or Yb, the gap in r²SCAN usually opens at the 4f levels, and was 4 to 8 times too narrow in our tests on five oxides.", "r²SCAN can choose the wrong magnetic order, or give one to a crystal that really has none."], "caution": "Some of these results are doubtful; see the notes after them.", "values": {"formation_energy_eV_per_atom": -2.221, "energy_above_hull_meV_per_atom": 0, "cohesive_energy_eV_per_atom": 4.81, "band_gap_eV": 0.47, "gap_is_direct": false, "least_direct_gap_eV": 0.57, "density_g_per_cm3": 7.12, "volume_Å3_per_atom": 12.47, "magnetic_order": "ferromagnetic", "kind_of_order_is_decided_in_this_method": false, "net_moment_μB_per_formula_unit": 18.0, "formation_energy_with_spin_orbit_eV_per_atom": -2.224, "band_gap_with_spin_orbit_eV": 0.41, "dimensions_of_bonding": 3, "is_polar": false, "nearest_neighbours_Å": {"Zn–O": 1.91, "Sb–O": 1.94, "Eu–O": 2.35}, "neighbours": {"Eu": "8 O (2 at 2.35, 4 at 2.47 and 2 at 2.54 Å) [distorted EuO₈ cube]", "Zn1": "8 O (2 at 1.91 and 6 at 2.62 Å, the nearest two 180° apart)", "Zn2": "6 O at 2.11 Å [ZnO₆ octahedron, angles 78 to 102°]", "Sb": "6 O (2 at 1.94 and 4 at 1.99 Å) [SbO₆ octahedron, angles 85 to 95°]", "O1": "1 Zn at 1.91 Å and 3 Eu at 2.35 Å", "O2": "2 Sb at 1.99 Å (137° apart), 1 Eu at 2.54 Å and 1 Zn at 2.62 Å", "O3": "1 Sb at 1.94 Å, 1 Zn at 2.11 Å (Sb–O–Zn 124°) and 2 Eu at 2.47 Å"}, "shortest_distances_of_other_pairs_Å": {"Eu–Zn": 3.58, "Eu–Sb": 3.58, "Zn–Sb": 3.58, "Eu–Eu": 3.72, "Sb–Sb": 3.72}, "lowest_mixture_of_other_formulas": [{"formula": "EuSbO4", "space_group": "P2_1/c", "share_of_atoms": 0.818, "formation_energy_eV_per_atom": -2.328, "structure_is_from": "the Materials Project"}, {"formula": "ZnO", "space_group": "P6_3mc", "share_of_atoms": 0.182, "formation_energy_eV_per_atom": -1.636, "structure_is_from": "the Materials Project"}], "energy_above_that_mixture_meV_per_atom": -18}, "structure": {"cell": {"a": 7.431, "c": 17.205}, "sites": [["Eu", "9d", 0.5, 0, 0.5], ["Zn", "3a", 0, 0, 0], ["Zn", "3b", 0, 0, 0.5], ["Sb", "9e", 0.5, 0, 0], ["O", "6c", 0, 0, 0.1111], ["O", "18h", 0.132, 0.868, 0.6878], ["O", "18h", 0.1469, 0.8531, 0.445]], "relaxed_in": "r²SCAN", "before_relaxation": {"source": "a guess, made by putting other elements into another crystal's structure, and relaxing or resizing it with learned potentials", "space_group": "R-3m", "cell": {"a": 7.415, "c": 17.23}, "sites": [["Eu", "9d", 0.5, 0, 0.5], ["Zn", "3a", 0, 0, 0], ["Zn", "3b", 0, 0, 0.5], ["Sb", "9e", 0.5, 0, 0], ["O", "6c", 0, 0, 0.1114], ["O", "18h", 0.1327, 0.8673, 0.6877], ["O", "18h", 0.1472, 0.8528, 0.4452]]}}, "notes_on_the_results": {"notes": ["Another state ties with parallel spins, which are shown by convention.", "Through its 8 O, Eu shares edges with 4 Eu, 4 Zn and 4 Sb. Through its 8 O, Zn1 shares edges with 6 Eu and 6 Sb. Through its 6 O, Zn2 shares edges with 6 Eu, and corners with 6 Sb. Through its 6 O, Sb shares edges with 4 Eu and 2 Zn, and corners with 2 Zn and 4 Sb (Sb–O–Sb 137°).", "The formation energy is relative to distorted bcc Eu (antiferromagnetic in r²SCAN), hcp Zn, rhombohedral Sb and O₂ molecules.", "The relaxed crystal is itself among the listed phases, one built by analogy with a form of Pr₃Mn₂Sb₃O₁₄.", "Its Eu has a moment of about 6 μB, which marks it as trivalent, or nearly so. The real trivalent ion has no moment in its ground state, since its orbital moment, which is left out here, cancels its spin. r²SCAN also puts its one empty majority-spin 4f level at or just above the Fermi level, which closes any real gap or makes it far too narrow.", "The magnetic order is undecided, since the lowest states are too close to rank with confidence.", "The gap depends on the order: in r²SCAN and on the same k-points, another state, with opposed spins and no net moment, has a gap that is 0.10 eV wider.", "The band gap is indirect, from the zone-boundary point k = (0, 0, 1.5) to Γ. Both edges of the gap belong to the majority spin. The least direct gap within one spin lies at a point near k = (0, 0, 0.57). Here k is in the reciprocal axes of the conventional cell."]}, "run_times": {"relaxation_and_ground_state": ["The learned potential PET-OMat, first guess at the structure, which DFT may not use (22 atoms): 8 s on 4 vCPUs (AMD EPYC).", "r²SCAN single point, 2 runs (22 atoms, spin-polarised): 24 s (4×4×4 k-mesh, light settings) and 25 s (50 k-points) on 4 vCPUs (Intel Xeon).", "r²SCAN single point, 10 runs (spin-polarised): from 13 s (22 atoms, 4×4×4 k-mesh, light settings) to 46 s (44 atoms, 98 k-points) on 16 vCPUs, summing to 4.3 min.", "r²SCAN relaxation (22 atoms, 4×4×4 k-mesh, spin-polarised, 5 steps): 35 s on 16 vCPUs (Intel Xeon).", "r²SCAN single point with band energies, 3 runs (22 atoms, spin-polarised): from 22 s (50 k-points, bands at 14 k-points) to 35 s (196 k-points, bands at 65 k-points) on 16 vCPUs (Intel Xeon), summing to 87 s.", "r²SCAN+SOC single point with band energies (22 atoms, 50 k-points, bands at 14 k-points): 28 s on 16 vCPUs (Intel Xeon).", "Together these used 1.9 vCPU-hours."]}}